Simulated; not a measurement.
{"formula": "Zr2SnC", "space_group": "P6_3/mmc", "property": "relaxed structure and ground state", "method": {"name": "vdW-DF3-opt2", "program": "VASP 6.6.1", "in_general": "The crystal is relaxed with density functional theory in VASP, a plane-wave PAW code, using vdW-DF3-opt2, a nonlocal van der Waals functional, with spin. DFT starts from a learned potential's guess (PET-MAD or PET-OMat) where that lies near the starting structure, and from the starting structure too where the guess goes far. A few collinear magnetic orders are tried wherever a moment survives, and the relaxation keeps the starting symmetry unless such an order lowers it. All this is at 0 K, for perfectly ordered crystals, without zero-point energy, spin–orbit coupling or a Hubbard U. VASP gives the energies, forces and stresses, and our own optimiser moves the atoms and the cell, with the stress corrected for the finite cutoff."}, "values": {"volume_Å3_per_atom": 17.85, "density_g_per_cm3": 7.28, "formation_energy_eV_per_atom": -0.872, "band_gap_eV": 0.0, "magnetic_order": "none"}, "structure": {"cell": {"a": 3.364, "c": 14.569}, "sites": [["Zr", "4f", "1/3", "2/3", 0.5855], ["Sn", "2c", "1/3", "2/3", 0.25], ["C", "2a", 0, 0, 0]], "relaxed_in": "vdW-DF3-opt2", "starting_structure": "a calculated one from the Materials Project", "before_relaxation": {"space_group": "P6_3/mmc", "cell": {"a": 3.377, "c": 14.655}, "sites": [["Zr", "4f", "1/3", "2/3", 0.5849], ["Sn", "2c", "1/3", "2/3", 0.25], ["C", "2a", 0, 0, 0]]}}, "notes_on_the_results": {"notes": ["Relaxed Zr₂SnC: space group P6_3/mmc, 8 atoms in the primitive cell, 17.85 Å³ per atom, 7.28 g/cm³", "Neighbours: Zr has 3 C at 2.31 Å, 3 Sn at 3.09 Å and 9 Zr (3 at 3.16 and 6 at 3.36 Å). Sn has 6 Zr at 3.09 Å and 6 Sn at 3.36 Å [anticuboctahedron]. C has 6 Zr at 2.31 Å [CZr₆ octahedron, angles 86 to 94°].", "Formation energy: −0.872 eV per atom, from hcp Zr (space group P6_3/mmc), white Sn (space group I4_1/amd; vdW-DF3-opt2 puts this form 13 meV per atom lower than grey Sn) and graphite (space group P6_3/mmc).", "Magnetism: no moments. No lower state came from starting with parallel spins.", "Band gap (vdW-DF3-opt2): none, so it is a metal. The density of states at the Fermi level, averaged over about 0.1 eV, is 0.41 per eV per atom."]}, "run_times": {"this_calculation": ["VASP, vdW-DF3-opt2 single point, 4 runs (8 atoms): from 51 s (300 k-points, light settings) to 79 s (432 k-points) on 16 vCPUs, summing to 4.5 min.", "The learned potential PET-OMat, finite-difference Hessian to precondition DFT's relaxation, 2 runs (8 atoms): 8 s each on 4 vCPUs (AMD EPYC).", "VASP, vdW-DF3-opt2 relaxation, 2 runs (8 atoms, 4 steps): 3.0 min (162 k-points) and 3.7 min (432 k-points) on 16 vCPUs (AMD EPYC).", "VASP, vdW-DF3-opt2 single point with band energies (8 atoms, 432 k-points, bands at 96 k-points): 2.2 min on 16 vCPUs (AMD EPYC).", "Together these used 3.6 vCPU-hours."]}}